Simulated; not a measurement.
{"formula": "TiPdPtCu", "space_group": "I-4m2", "property": "optical response and colour of a metal", "method": {"name": "r²SCAN", "program": "dft", "known_error": "In our tests on 21 metals, its reflectance near 633 nm missed the measured one by 4 percentage points in the median, but by 19 to 28 in copper, TiN and AuAl₂, and in an earlier test by 38 in VN."}, "notes": ["The spectrum is that of independent particles, without local fields or spin–orbit coupling. The free electrons' damping isn't calculated, but taken as 0.1 eV. The transitions between bands are smeared by 0.1 eV, and their lifetimes, which would smooth peaks and dips, are left out.", "A reflectance is a flat surface's at normal incidence, and the colour is that of its mirror reflection in daylight. They and ε are means over polarisations. The film is free-standing and has that mean ε, and the sunlight is AM1.5G. The sphere is far smaller than the wavelength, and a value for a range is a mean over photon energy. The dip is the lowest clear local minimum from 390 to 750 nm, and its place is only rough.", "r²SCAN puts the filled d bands of Cu too high, so any transitions from them begin too low, in a true metal by some tenths of an eV.", "The lowest plasmon is taken as the first energy at which ε₁ rises through zero with an ε₂ under 2, or under 5 if that zero is sharp. The strongest peak of energy loss can lie far higher. Over 8 eV ε₁ often grazes zero, so the plasmon can be many eV wide, and another zero could have counted. Its energy hasn't been tested against measurement."], "structure": {"cell": {"a": 3.92, "c": 7.366}, "sites": [["Ti", "2a", 0, 0, 0], ["Pd", "2c", 0, 0.5, 0.25], ["Pt", "2d", 0, 0.5, 0.75], ["Cu", "2b", 0, 0, 0.5]], "relaxed_in": "r²SCAN", "starting_structure": "a calculated one from the Alexandria database"}, "values": {"unscreened_plasma_energy_of_free_electrons_eV": 4.37, "least_unscreened_plasma_energy_over_polarisations_eV": 3.53, "polarisation_of_plasmon_and_onset": "along c", "lowest_plasmon_eV": 10.89, "interband_onset_eV": null, "reflectance_percent": {"450 nm": 53, "550 nm": 57, "633 nm": 56, "650 nm": 56}, "permittivity_at_633_nm": {"ε1": 7.1, "ε2": 29}, "dip_in_reflectance": {"wavelength_nm": 450, "reflectance_percent": 53}, "interband_ε2": {"0.5 eV": 3.5, "0.75 eV": 9.2, "1 eV": 20, "1.25 eV": 33, "1.5 eV": 39, "2 eV": 29, "3 eV": 22, "5 eV": 6.4}, "colour_CIELAB": {"L*": 80, "a*": -1, "b*": 3, "C*": 3}, "sunlight_absorbed_by_an_opaque_piece_percent": 43, "daylight_through_a_10_nm_film_percent": 16, "width_of_hyperbolic_range_eV": 0.27, "absorption_of_a_small_sphere_in_water_um2_per_um3": {"400 to 700 nm": 9.4, "700 to 1350 nm": 3.5}, "mean_interband_ε2_from_800_to_2500_nm": 22}, "ground_state": {"method": "r²SCAN", "program": "dft", "energy_above_hull_meV_per_atom": 0, "magnetic_order": "none"}, "notes_on_the_results": {"notes": ["The free electrons' plasma energy is 4.37 eV (3.5 across c and 5.7 along c). The plasmon is given for light polarised along c, where the crystal conducts best. That polarisation's ε₁ first rises through zero at 0.96 eV, but with an ε₂ of 11 that is too damped to count as a plasmon. The lowest zero that is sharp, or has little loss, is the plasmon at 10.89 eV.", "Up to 8 eV, the mean ε₂ of the transitions between bands has local peaks of 39 at 1.5 eV and 28 at 3.4 eV. For light polarised along c, the ε₂ of the transitions between bands is already over 1 at 0.3 eV, the lowest energy that is looked at, so no onset is given. A clear window, in which it stays under 1 just above the plasmon, is looked for only where the plasmon lies under 5 eV.", "At 633 nm, by axis, ε is 3.5 + 36i across c and 14 + 17i along c. Depending on the polarisation, it reflects 61% across c and 46% along c, a contrast of 15 points.", "The absorption of a small sphere of it in water has no strong, clear peak between 0.5 and 5 eV, but rises to 81 μm² per μm³ by 5 eV. The sphere's plasmon needs ε₁ near −3.5 and a small ε₂.", "From 0.59 eV to 0.86 eV the crystal is hyperbolic: ε₁ is negative for one polarisation and positive for another, and in both larger in size than ε₂. The loss matters least at 0.77 eV, where ε is 29 + 15i across c and −22 + 11i along c. Its lower end is set by the positive ε₁, and just beyond it ε is 10 + 12i across c. Its upper end is set by the negative ε₁, and just beyond it ε is −9.5 + 9.9i along c."]}, "run_times": {"this_property": ["r²SCAN single point with independent-particle optics (4 atoms, 1,024 k-points, 34 empty bands): 7.8 min on 4 vCPUs (AMD EPYC)."]}}